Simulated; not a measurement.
{"formula": "CrZrF6", "space_group": "I4/mmm", "property": "magnetic ordering temperature, exchange couplings and magnons", "method": {"name": "r²SCAN+U (U = 1 eV on Cr) fit to collinear orders' energies, with a classical Monte Carlo", "program": "The DFT code and UppASD 6.0.2", "known_error": "On oxides and fluorides with a U it was mostly too low, and came within a quarter of the measured ordering temperature for 7 of 9 in our first test but only 1 of 11 in a second, where it gave 0.1 to 2 times the measured one, and it was far too high for a ferromagnetic iodide."}, "notes": ["These values belong to the calculated collinear order, which may well not be the real one, and another order would have others.", "The couplings are from the energies of collinear orders, with the relaxed crystal held. 14 runs were made, in cells of up to 32 atoms. The k-meshes have 16 to 36 points.", "The model leaves out anisotropy, which can hold a collinear order against a small gain.", "The Curie–Weiss temperature is much rougher than an ordering temperature, and can have the wrong sign where couplings compete.", "A coupling's neighbours are the number of such pairs that an atom of its first site has, on average.", "With the same couplings, quantum spins S would have mean-field and Curie–Weiss temperatures (S + 1)/S times as large as these classical ones.", "With a U the couplings and magnons may still be too strong. Classical spins order too low, which can hide that in the temperature.", "The remaining notes are on the crystal's structure and ground state.", "In our tests on five chlorides and bromides, the gap in r²SCAN with a U was up to 1.5 eV too narrow. We have tested no fluoride, whose gap may be several eV too narrow.", "r²SCAN+U can choose the wrong magnetic order, or give one to a crystal that really has none."], "caution": "Some of these results are doubtful; see the notes after them.", "structure": {"cell": {"a": 5.701, "c": 8.592}, "sites": [["Cr", "2a", 0, 0, 0], ["Zr", "2b", 0, 0, 0.5], ["F", "4e", 0, 0, 0.2689], ["F", "8h", 0.2484, 0.2484, 0]], "relaxed_in": "r²SCAN+U (U = 1 eV on Cr)", "starting_structure": "a calculated one from the Materials Project"}, "values": {"neel_temperature_K": null, "mean_field_temperature_K": null, "curie_weiss_temperature_K": -5.9, "model_keeps_the_order": false, "magnon_bandwidth_meV": null, "mean_spins_with_what_they_induce_μB": {"Cr": 4.0}, "chief_couplings": [{"pair": "Cr–Cr", "distance_Å": 5.7, "neighbours": 4, "spins": "opposed", "J_meV": -0.18}, {"pair": "Cr–Cr", "distance_Å": 5.89, "neighbours": 8, "spins": "half opposed", "J_meV": -0.07}, {"pair": "Cr–Cr", "distance_Å": 8.06, "neighbours": 4, "spins": "parallel", "J_meV": 0.07}, {"pair": "Cr–Cr", "distance_Å": 8.59, "neighbours": 2, "spins": "parallel", "J_meV": -0.28}]}, "ground_state": {"method": "r²SCAN+U", "program": "dft", "energy_above_hull_meV_per_atom": 37, "magnetic_order": "antiferromagnetic"}, "notes_on_the_results": {"notes": ["They are fitted to E = −Σ J e·e over pairs of unit vectors, so a positive J favours parallel spins. There are 4 couplings, out to 8.6 Å, which take in those of longer bonds. The fit misses the energies by 0.00 meV per spin, where those energies span 1.5 meV per spin. One of the orders lies 0.55 meV per spin below the calculated order.", "All of one atom's couplings add up to: Cr +0.45 meV. In such a sum each counts as positive where it favours this order. In the model, parallel spins lie 0.98 meV per spin above this order, with the structure held.", "Cooled in UppASD, the model ends in a spiral or canted state, 0.55 meV per spin below this order. That gain is 71.3% of the cooled state's energy. In that state the Cr–Cr pairs at 5.89 Å that are opposed in this order have a mean cosine of 0.00, and the Cr–Cr pairs at 8.59 Å that are parallel in this order have a mean cosine of −1.00.", "In a classical Monte Carlo (UppASD) the cooled state orders at 4.6 K, against 6.0 K in mean field. Since that state isn't the collinear order that was calculated, neither of its temperatures is given as a value.", "The remaining notes are on the crystal's structure and ground state.", "The lowest calculated mixture of competing phases rests on the fitted energy of Cr, with which that metal's compounds are usually off by 0.1 eV for each of its atoms, and seldom by over 0.3. Alloys and other metal-rich compounds of Cr are left out in r²SCAN+U, and one of them might lower the mixture."]}, "run_times": {"this_property": ["r²SCAN+U single point, 14 runs (spin-polarised): from 12 s (16 atoms, 36 k-points) to 44 s (32 atoms, 16 k-points) on 4 vCPUs (AMD EPYC), summing to 6.0 min.", "UppASD, classical Heisenberg Monte Carlo temperature scan with the model's ground state (2 spins and 18 couplings per cell, supercells of some thousands of spins): 24 s on 16 vCPUs (Intel Xeon).", "Together these used 31 vCPU-minutes."]}}